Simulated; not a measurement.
{"what": "The passage of one H atom through monolayer 1H-MoS₂ with no defect.", "series": ["Non-metal atoms through monolayer 1H-MoS₂ with no defect (the atom changes)", "H atoms through openings in monolayer 1H-MoS₂ (the opening changes)", "H atoms through sheets with no defect (the sheet changes)"], "method": "Plane-wave PAW DFT in VASP 6.6.1, with Gaussian smearing of 0.01 eV, and a correction of the energy for the cell's dipole. Structures, and every value that names no other method, are from r²SCAN+rVV10 on Γ alone, at its own lattice constant. Structures, paths and vibrations are on quicker settings (450 eV, coarser grids and softer datasets), and the values under energies are single points at 500 eV. At each minimum and top the next lower total moment was tried too. So was the next higher, if the free guest and the empty sheet have that much, if moments were opposed, or if the gap for turning a spin was under 1.2 eV. Where a low-lying state had two or more unpaired electrons on separate atoms, one start with those opposed was tried as well. The values of HSE06+D3(BJ), rev-vdW-DF2, RPBE+D3(0) are single points at those structures, from r²SCAN+rVV10's lowest spin state and any of another total within 0.4 eV, and not their own minima or saddles. D3 is added by the library dftd3, with no three-body term. Each value under energies includes the change that r²SCAN+rVV10 gave on a shifted 2×2 k-mesh. The periodic cell is neutral, with one guest, and the sheet free-standing, with no substrate or field. Spin is collinear, with no spin–orbit coupling. Energies are static, with no zero-point or thermal terms, except where they say so.", "search": "The learned potential PET-MAD-S 1.6 proposed the structures: it dropped the atom on up to ten spots of each face (or of one, where they're alike) and put it at 16 random places in the sheet, all within 2.4 Å of the cell's middle, and relaxed 4 ways through, of which 1 had its minima relaxed in DFT. The minima and tops given here were then relaxed in r²SCAN+rVV10, with every atom free and the cell fixed, by our own optimiser. A hop's images were roughly relaxed across it, each with a spring to its proposed place, and its saddle was then converged with no spring. A saddle's order was tested only in the guest's own vibrations. The atom was also dropped on any of the usual sites that those lacked in r²SCAN+rVV10 itself, and straight over the potential's best landing if that lay within the sheet and no other drop had reached it. The path is the lowest over all those hops, which may be joined through copies by symmetry. Hops that looked far lower than the highest weren't climbed. No path was tried on which the atom stays behind in place of one of the sheet's, or carries one away, so a lower route may exist.", "lab_check": "This kind missed its only measured barrier: r²SCAN+rVV10 gives 4.2 eV for H through flat graphene, four times the 1.0 eV that one lab infers for it (Sun et al., arXiv:1912.09220), perhaps of another process. H's binding to graphene is within 3% of a value inferred from its lifetime on graphite, and Si's bond in graphene's vacancy within 4% of its imaged length. Six of seven observed sites or moments are right. The exception is H on h-BN, which is seen on B in a thin film, and here rests unbonded. Nothing is checked for the chalcogenides, or for a barrier at a defect.", "known_errors": "The search can miss a lower path or minimum. Two random cases that were searched again, harder and from another seed, gave the same within 1 meV, which is too few to say how often. The cell's size is still untested for atoms. The other functionals are at the main one's lattice constant, so part of their spread is strain. In graphene and h-BN, RPBE gains about 0.8 eV for each Å by which the sheet's bonds lengthen in all, which can be most of a low barrier, and rev-vdW-DF2 a third of that. ", "definitions": "A minimum counts if the guest has pulled none of the sheet's atoms from its place, or else only where no other was found. A landing is the lowest such one that an atom dropped from that side relaxed into, which can lie within the sheet, or any lower one on the paths at over 2.1 Å from the middle on that side, if the way from there has the same top. A barrier is the path's top over that landing, so it leaves out the energy to get away again afterwards. The binding energy is the free atom's and the empty sheet's, less that of the deepest minimum that counts, which needn't lie on the path. A height is over the sheet's middle plane, as that lies about the atom.", "empty_sheet": {"cell": "Mo27S54", "lattice_constant_A": 3.176, "faces_are_alike": true, "widest_straight_channel_radius_to_the_nuclei_A": 1.83, "cell_moment_muB": 0, "gap_between_the_cells_levels_at_Γ_eV": {"r²SCAN+rVV10": 1.78, "HSE06+D3(BJ)": 2.17}}, "free_atom_moment_muB": {"r²SCAN+rVV10": 1.0, "HSE06+D3(BJ)": 1.0, "rev-vdW-DF2": 1.0, "RPBE+D3(0)": 1.0}, "outcome": "In r²SCAN+rVV10 the top lies 0.2 eV over the free atom, so a landed atom leaves the sheet more easily than it passes, unless leaving has as high a barrier, which wasn't calculated.", "energies": {"barrier_from_above_eV": {"r²SCAN+rVV10": 0.98, "HSE06+D3(BJ)": 0.95, "rev-vdW-DF2": 0.9, "RPBE+D3(0)": 0.93}, "binding_energy_eV": {"r²SCAN+rVV10": 0.76, "HSE06+D3(BJ)": 0.77, "rev-vdW-DF2": 0.78, "RPBE+D3(0)": 0.68}, "top_over_the_free_atom_eV": {"r²SCAN+rVV10": 0.22, "HSE06+D3(BJ)": 0.19, "rev-vdW-DF2": 0.12, "RPBE+D3(0)": 0.25}, "deepest_minimum_over_half_a_molecule_of_H₂_eV": {"r²SCAN+rVV10": 1.57, "HSE06+D3(BJ)": 1.49, "rev-vdW-DF2": 1.64, "RPBE+D3(0)": 1.6}, "top_over_half_a_molecule_of_H₂_eV": {"r²SCAN+rVV10": 2.55, "HSE06+D3(BJ)": 2.45, "rev-vdW-DF2": 2.54, "RPBE+D3(0)": 2.53}}, "agreement": {"barrier_from_above": "The 4 functionals span 0.080 eV (8% of r²SCAN+rVV10's value), and agree on the sign.", "binding_energy": "The 4 functionals span 0.100 eV (13% of r²SCAN+rVV10's value), and agree on the sign.", "top_over_the_free_atom": "The 4 functionals span 0.13 eV (59% of r²SCAN+rVV10's value), and agree on the sign."}, "the_guest's_vibrations_per_cm": {"about": "Harmonic, and negative where imaginary. The sheet is held still, so the top's lowest, which is taken as the one along the path, can be real. Those under about 100, or 200 for H, are within the noise.", "at_the_landing_from_above": [570, 638, 2138], "at_the_top": [-314, 944, 1620]}, "what_zero_point_energy_would_add_to_the_barrier_eV": -0.05, "rates": {"about": "Passages a second of an atom at the upper landing, by harmonic transition-state theory with no tunnelling: the prefactor times exp(−barrier/kT). The prefactor has only the guest's own vibrations and zero-point energy, with the sheet held still and soft or imaginary modes taken as at least 50 cm⁻¹, so it's rough, by a factor of ten or more. It leaves out getting away on the far side, and the atom's leaving, pairing or etching the sheet by easier ways.", "at_25_C": {"log10_of_the_prefactor_per_s": 13.6, "log10_of_the_rate_per_s": {"r²SCAN+rVV10": -3.0, "HSE06+D3(BJ)": -2.5, "rev-vdW-DF2": -1.6, "RPBE+D3(0)": -2.2}, "spread_in_decades": 1.4}, "at_400_C": {"log10_of_the_prefactor_per_s": 13.3, "log10_of_the_rate_per_s": {"r²SCAN+rVV10": 6.0, "HSE06+D3(BJ)": 6.2, "rev-vdW-DF2": 6.6, "RPBE+D3(0)": 6.3}, "spread_in_decades": 0.6}}, "landing_from_above": {"height_A": 2.67, "nearest_neighbours_A": {"S": [1.39]}, "moment_in_the_guest's_paw_sphere_muB": 0.06, "guest_bader_charge_e": 0.0, "largest_move_of_a_sheet_atom_A": 0.21, "cell_moment_muB": {"r²SCAN+rVV10": 1.0, "HSE06+D3(BJ)": 1.0, "rev-vdW-DF2": 1.0, "RPBE+D3(0)": 1.0}, "gap_between_the_cells_levels_at_Γ_eV": {"r²SCAN+rVV10": 0.85, "HSE06+D3(BJ)": 1.48}}, "top_of_the_path": {"height_A": -1.19, "nearest_neighbours_A": {"S": [1.44], "Mo": [2.02, 2.14]}, "moment_in_the_guest's_paw_sphere_muB": 0.0, "guest_bader_charge_e": -0.05, "largest_move_of_a_sheet_atom_A": 0.24, "cell_moment_muB": {"r²SCAN+rVV10": 1.0, "HSE06+D3(BJ)": 1.0, "rev-vdW-DF2": 1.0, "RPBE+D3(0)": 1.0}, "gap_between_the_cells_levels_at_Γ_eV": {"r²SCAN+rVV10": 0.2, "HSE06+D3(BJ)": 0.66}, "energy_of_deforming_the_sheet_alone_eV": 0.49}, "path": {"about": "From above to below, in r²SCAN+rVV10 on the quicker settings and the coarser mesh. Energies count from the landing from above, and the images' include the smearing's entropy. Images are only roughly relaxed, on springs, and can lie a few per cent over a saddle. Of two humps in a hop that mirror each other only one was climbed.", "steps": [{"minimum_eV": 0.0, "height_A": 2.67, "nearest_neighbours_A": {"S": [1.39]}}, {"hop": "climbed", "top_eV": 0.31, "images_height_A": [2.67, 2.77, 2.85, 2.82, 2.79], "images_eV": [0.0, 0.06, 0.18, 0.31, 0.29], "images_cell_moment_muB": [1.0, 1.0, 1.0, 1.0, 1.0]}, {"minimum_eV": 0.29, "height_A": 2.79, "nearest_neighbours_A": {"S": [1.35]}}, {"hop": "climbed", "top_eV": 0.93, "images_height_A": [2.79, 2.83, 2.62, 2.14, 1.82, 1.63, 1.19, 0.85, 0.48, -0.0], "images_eV": [0.29, 0.28, 0.31, 0.34, 0.43, 0.63, 0.93, 0.82, 0.42, 0.21], "images_cell_moment_muB": [1.0, 1.0, 1.0, 1.0, 1.0, 1.0, 1.0, 1.0, 1.0, 1.0]}, {"minimum_eV": 0.21, "height_A": -0.0, "nearest_neighbours_A": {"Mo": [1.88, 1.88, 1.89]}}, {"hop": "climbed", "top_eV": 0.93, "images_height_A": [-0.0, -0.52, -1.19, -1.4, -1.76, -1.83, -1.99, -2.56, -2.82, -2.79], "images_eV": [0.21, 0.46, 0.93, 0.84, 0.55, 0.54, 0.34, 0.34, 0.28, 0.29], "images_cell_moment_muB": [1.0, 1.0, 1.0, 1.0, 1.0, 1.0, 1.0, 1.0, 1.0, 1.0]}, {"minimum_eV": 0.29, "height_A": -2.79, "nearest_neighbours_A": {"S": [1.35]}}, {"hop": "a copy of another by symmetry", "top_eV": 0.31, "images_height_A": [-2.79, -2.82, -2.85, -2.77, -2.67], "images_eV": [0.29, 0.31, 0.18, 0.06, 0.0], "images_cell_moment_muB": [1.0, 1.0, 1.0, 1.0, 1.0]}, {"minimum_eV": 0.0, "height_A": -2.67, "nearest_neighbours_A": {"S": [1.39]}}]}, "structures": {"about": "Cartesian positions in Å, from r²SCAN+rVV10, of the guest and then of 24 of the sheet's atoms about its way.", "cell": [[14.29, 8.25, 0.0], [-14.29, 8.25, 0.0], [0.0, 0.0, 17.0]], "empty": ["Mo 3.17 1.83 0.00", "Mo 0.00 1.83 0.00", "S 1.59 0.92 1.56", "S 1.59 0.92 -1.56", "S 0.00 3.67 1.56", "S 0.00 3.67 -1.56", "Mo -3.18 -3.67 0.00", "S -1.59 -4.58 1.56", "S -1.59 -4.58 -1.56", "Mo 0.00 -3.67 0.00", "S 1.59 -4.58 1.56", "S 1.59 -4.58 -1.56", "Mo -1.59 -0.92 0.00", "S 0.00 -1.83 1.56", "S 0.00 -1.83 -1.56", "Mo 3.18 -3.67 0.00", "Mo 1.59 -0.92 0.00", "S 3.18 -1.83 1.56", "S 3.18 -1.83 -1.56", "S -3.18 -1.83 1.56", "S -3.18 -1.83 -1.56", "Mo -3.18 1.83 0.00", "S -1.59 0.92 1.56", "S -1.59 0.92 -1.56"], "landing_from_above": ["H 0.01 -0.71 2.69", "Mo 3.18 1.84 0.01", "Mo 0.00 1.84 0.01", "S 1.60 0.95 1.58", "S 1.59 0.91 -1.54", "S 0.00 3.68 1.56", "S 0.00 3.66 -1.56", "Mo -3.17 -3.67 0.00", "S -1.57 -4.60 1.53", "S -1.61 -4.60 -1.60", "Mo 0.00 -3.72 -0.07", "S 1.57 -4.60 1.53", "S 1.61 -4.60 -1.60", "Mo -1.59 -0.90 0.05", "S 0.00 -1.72 1.73", "S 0.00 -1.82 -1.51", "Mo 3.17 -3.67 0.00", "Mo 1.59 -0.90 0.05", "S 3.19 -1.85 1.58", "S 3.16 -1.82 -1.54", "S -3.19 -1.85 1.58", "S -3.16 -1.82 -1.53", "Mo -3.18 1.84 0.01", "S -1.60 0.95 1.58", "S -1.59 0.91 -1.54"], "top_of_the_path": ["H 0.10 -0.62 -1.21", "Mo 3.19 1.84 0.01", "Mo -0.02 1.84 -0.03", "S 1.58 0.91 1.54", "S 1.64 0.92 -1.56", "S 0.00 3.65 1.55", "S 0.00 3.68 -1.57", "Mo -3.19 -3.66 0.00", "S -1.57 -4.57 1.54", "S -1.60 -4.59 -1.56", "Mo 0.00 -3.66 -0.03", "S 1.59 -4.57 1.54", "S 1.61 -4.59 -1.56", "Mo -1.66 -0.91 -0.04", "S -0.01 -1.81 1.50", "S -0.08 -1.94 -1.76", "Mo 3.20 -3.67 0.00", "Mo 1.68 -0.96 0.00", "S 3.21 -1.84 1.58", "S 3.23 -1.85 -1.58", "S -3.18 -1.83 1.55", "S -3.23 -1.85 -1.58", "Mo -3.19 1.84 -0.01", "S -1.60 0.91 1.53", "S -1.63 0.95 -1.60"]}, "run_times": ["r²SCAN+rVV10 relaxations of the perfect sheet's unit in VASP, at eight lattice constants (3 atoms): 1,317 s on 8 vCPUs (AMD EPYC).", "r²SCAN+rVV10 relaxation in VASP, with any trials of other spin states, 7 runs (81 to 82 atoms): 344 to 6,611 s each on 32 vCPUs (AMD EPYC, Intel Xeon).", "a search for resting places and paths, by the learned potential PET-MAD-S 1.6 (82 atoms): 1,808 s on 8 vCPUs (AMD EPYC).", "r²SCAN+rVV10 relaxation of one image across its path, in VASP, 19 runs (82 atoms): 1,570 to 7,078 s each on 16 vCPUs (AMD EPYC, Intel Xeon).", "r²SCAN+rVV10 search for a saddle in VASP, with the guest's vibrations and any trials of other spin states there, 3 runs (82 atoms): 3,045 to 3,243 s each on 32 vCPUs (AMD EPYC, Intel Xeon).", "single points in VASP, with any trials of other spin states, by r²SCAN+rVV10, rev-vdW-DF2, RPBE+D3(0), 3 runs (81 to 82 atoms): 3,382 to 16,881 s each on 16 vCPUs (AMD EPYC, Intel Xeon).", "single points in VASP, with any trials of other spin states, by r²SCAN+rVV10, HSE06+D3(BJ), 3 runs (81 to 82 atoms): 1,816 to 7,501 s each on 32 vCPUs (AMD EPYC, Intel Xeon).", "single points in VASP, with any trials of other spin states, by r²SCAN+rVV10 (81 atoms): 759 s on 16 vCPUs (AMD EPYC).", "the guest's vibrations by finite differences, in r²SCAN+rVV10, in VASP (82 atoms): 5,093 s on 16 vCPUs (Intel Xeon).", "single points in VASP, with any trials of other spin states, by r²SCAN+rVV10, rev-vdW-DF2, RPBE+D3(0), 2 runs (1 to 2 atoms): 222 to 510 s each on 8 vCPUs (AMD EPYC).", "single points in VASP, with any trials of other spin states, by r²SCAN+rVV10, HSE06+D3(BJ), 2 runs (1 to 2 atoms): 171 to 314 s each on 8 vCPUs (AMD EPYC).", "single points in VASP, with any trials of other spin states, by r²SCAN+rVV10 (1 atoms): 94 s on 8 vCPUs (AMD EPYC).", "r²SCAN+rVV10 relaxation in VASP, with any trials of other spin states (2 atoms): 126 s on 8 vCPUs (AMD EPYC)."]}